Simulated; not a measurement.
{"title": "SiH₂* → SiH* + H*, bridging the two atoms of one dimer (Si and Si) on Si(001)-2×1, strained by −1.5% in its plane", "sort": "decomposition of an adsorbed fragment", "process": "epitaxy on Si from the vapour, or its doping, pretreatment or contamination", "equation": "SiH₂* → SiH* + H*", "surface": "Si(001)-2×1, strained by −1.5% in its plane: rows of dimers, eight to a cell. It is clean but for the reacting site. The site is the two atoms of one dimer (Si and Si), which the group bridges. In the equation, * marks a group on the surface.", "series": [{"series": "decomposition of an adsorbed fragment, as the strain changes (reaction: SiH₂* → SiH* + H*; crystal: Si; face: (001)-2×1; cover of the other sites: none; bridging the two atoms of one dimer (Si and Si))", "what_changes": "the strain", "here": "strained by −1.5% in its plane"}, {"series": "decomposition of an adsorbed fragment, as the crystal changes (reaction: SiH₂* → SiH* + H*; face: (001)-2×1; cover of the other sites: none; site: the two atoms of one dimer, bridged; strain: strained by −1.5% in its plane)", "what_changes": "the crystal", "here": "Si, bridging the two atoms of one dimer (Si and Si)"}, {"series": "decomposition of an adsorbed fragment, as the site changes (reaction: SiH₂* → SiH* + H*; crystal: Si; face: (001)-2×1; cover of the other sites: none; strain: strained by −1.5% in its plane)", "what_changes": "the site", "here": "bridging the two atoms of one dimer (Si and Si)"}], "method": {"slab": "The slab has 7 atomic layers, and was built, before its strain, at the bulk's r²SCAN+rVV10 lattice constants. Its lowest two layers are held, as is the underside's ending of H. The top's reconstruction and cover were chosen, and weren't tested against others. For this record DFT relaxed all but the 64 held atoms of the slab's 147 (Si₁₁₃H₃₄), in a periodic cell of 15.14 by 15.14 Å at 90° (2.29 nm²) that is 25 Å high.", "dft": "Plane-wave PAW DFT in our DFT code, with a cutoff of 510 eV (around which the plane waves fade out), the single k-point (0.25, 0.25), Gaussian smearing of 0.02 eV and a dipole correction. Structures were converged on r²SCAN+rVV10's own forces, to 0.03 eV/Å unless a doubt says otherwise, by our optimiser, in which a learned potential only chooses the next point. Each energy is then a single point with a search for lower electronic states, magnetic ones included. The values in HSE06-D3(BJ), rev-vdW-DF2 and RPBE are such single points on r²SCAN+rVV10's structures, and not those methods' own minima or saddles. RPBE has no dispersion term, so can put a state that dispersion binds, as it does a large adsorbed molecule, far too high.", "search": "Paths were searched with the potential PET-MAD (PET-MAD-S 1.6, learned from r²SCAN without spin), with D3(BJ) added. From 4 choices of reacting atoms it relaxed 99 poses with the bonds half made, tried to climb from 6 of them to saddles, and drove the bonds from 10 other starts, and found 15 paths, repeats included. 2 of the lowest paths were then tried in DFT. The record gives one that runs downhill from the gas if there is one, and otherwise the lowest, preferring those without side reactions. Each saddle has a negative curvature in DFT, and was followed down on both sides. A lower path, or another reaction altogether, may exist.", "zero_point_terms": "They are harmonic, from the vibrations of 9 atoms at and around the reacting bonds, with all the others held. Each is for r²SCAN+rVV10's own states, and needn't suit a method whose value is between others.", "warnings": "The optimiser's points go through the program's interface for dynamics, which can warn of a trajectory's energy whenever the search jumps to an unrelated structure. A real change of electronic state at a given structure shows against its single point, and is then listed as a doubt."}, "known_errors": ["This sort of step missed our check against measurements. Against a barrier that we estimated from the measured lifetime of SiH₃ on Si(001) and an assumed prefactor, with zero-point terms added and the lowest of our mechanisms, r²SCAN+rVV10 was 0.34 eV too low (36% of its size). On the same structures the error was 0.34 eV (37%) in HSE06-D3(BJ), 0.53 eV (56%) in rev-vdW-DF2, 0.40 eV (43%) in RPBE.", "In 94 random steps of this kind, a second search with two to four times the tries found a path more than 0.1 eV lower, or one with no barrier, in 6, where barriers averaged 1.0 eV. Six slower ones hadn't ended, and neither search can find a mechanism that wasn't among its routes.", "On our structures, mostly of non-metals, VASP's single points repeated 133 of r²SCAN+rVV10's barriers to 0.008 eV on average (1% of their mean size), and 159 reaction energies to 0.012 eV (1%). A finer k-mesh moved such values by under 0.01 eV on average (under 1%), and by 0.17 eV at most.", "Energies are electronic ones, extrapolated to no smearing, with no zero-point, thermal or entropy terms and no spin–orbit coupling. They hold for this slab and coverage, and the slab's size wasn't varied for this case."], "doubts": ["Some of these results are doubtful; see the notes after them."], "reacting_bonds": {"site_and_mechanism": "the group's H moves to a surface Si atom that is two bonds from its site", "bonds_to_form": ["H147–Si8"], "bonds_to_break": ["Si145–H147"]}, "outcome": "One saddle was found on the path.", "values": [{"quantity": "barrier", "definition": "The energy of the saddle less that of the surface before the step.", "eV": {"r²SCAN+rVV10": 1.08, "HSE06-D3(BJ)": 1.19, "rev-vdW-DF2": 1.0, "RPBE": 1.04}, "agreement": "The slab's 3 methods with dispersion span 0.19 eV, or 18% of r²SCAN+rVV10's value.", "zero_point_term_to_add_eV": {"r²SCAN+rVV10": -0.1}}, {"quantity": "reverse barrier", "definition": "The energy of the saddle less that of the path's end.", "eV": {"r²SCAN+rVV10": 0.99, "HSE06-D3(BJ)": 1.03, "rev-vdW-DF2": 0.81, "RPBE": 0.8}, "agreement": "The slab's 3 methods with dispersion span 0.22 eV, or 22% of r²SCAN+rVV10's value.", "zero_point_term_to_add_eV": {"r²SCAN+rVV10": -0.08}}, {"quantity": "reaction energy", "definition": "The energy of the path's end less that of the surface before the step. It's negative where the step releases energy. The product is the minimum in which this path ends, and may not be the lowest.", "eV": {"r²SCAN+rVV10": 0.09, "HSE06-D3(BJ)": 0.16, "rev-vdW-DF2": 0.19, "RPBE": 0.23}, "agreement": "The slab's 3 methods with dispersion agree on the sign, and span 0.10 eV. RPBE, without dispersion, has the same sign as r²SCAN+rVV10.", "zero_point_term_to_add_eV": {"r²SCAN+rVV10": -0.02}}], "rate_constants": {"about": "log₁₀ of rates in s⁻¹ over one saddle at one site, by harmonic transition-state theory. Each takes its method's energies, and r²SCAN+rVV10's quantum vibrations of the atoms that the zero-point terms cover, with those under 50 cm⁻¹ raised to that. The spread is that of the methods with dispersion. It isn't the whole error, since tunnelling, other paths, anharmonic motion and the other atoms' entropy are left out. None is given where a barrier is too low for the theory, or from a molecule that the method binds by under 3kT. They haven't been checked against measurements, and aren't rates of growth or etching.", "tables": [{"of": "From the surface before the step over the saddle.", "rates": [{"celsius": 400, "log10_per_second": {"r²SCAN+rVV10": 5.4, "HSE06-D3(BJ)": 4.6, "rev-vdW-DF2": 6.0, "RPBE": 5.7}, "spread_in_decades": 1.4}, {"celsius": 600, "log10_per_second": {"r²SCAN+rVV10": 7.1, "HSE06-D3(BJ)": 6.5, "rev-vdW-DF2": 7.6, "RPBE": 7.4}, "spread_in_decades": 1.1}, {"celsius": 800, "log10_per_second": {"r²SCAN+rVV10": 8.2, "HSE06-D3(BJ)": 7.7, "rev-vdW-DF2": 8.6, "RPBE": 8.4}, "spread_in_decades": 0.9}, {"celsius": 1000, "log10_per_second": {"r²SCAN+rVV10": 9.0, "HSE06-D3(BJ)": 8.6, "rev-vdW-DF2": 9.3, "RPBE": 9.2}, "spread_in_decades": 0.7}]}, {"of": "Backwards from the path's end over the saddle.", "rates": [{"celsius": 400, "log10_per_second": {"r²SCAN+rVV10": 6.0, "HSE06-D3(BJ)": 5.7, "rev-vdW-DF2": 7.3, "RPBE": 7.4}, "spread_in_decades": 1.6}, {"celsius": 600, "log10_per_second": {"r²SCAN+rVV10": 7.6, "HSE06-D3(BJ)": 7.4, "rev-vdW-DF2": 8.6, "RPBE": 8.7}, "spread_in_decades": 1.2}, {"celsius": 800, "log10_per_second": {"r²SCAN+rVV10": 8.6, "HSE06-D3(BJ)": 8.4, "rev-vdW-DF2": 9.4, "RPBE": 9.5}, "spread_in_decades": 1.0}, {"celsius": 1000, "log10_per_second": {"r²SCAN+rVV10": 9.3, "HSE06-D3(BJ)": 9.2, "rev-vdW-DF2": 10.0, "RPBE": 10.1}, "spread_in_decades": 0.8}]}]}, "notes": ["A separate search over sites and conformers found no product of this equation alone that lies more than 0.05 eV below this path's.", "HSE06-D3(BJ)'s values are less sure, since the program warned of the surface before the step, the saddle and the path's end (dispersion reference change)."], "states": {"about": "All of these are r²SCAN+rVV10's, unless a key names another method. An atom's number is its place in the cell, and a bonded neighbour is any atom within about 1.3 times the sum of the covalent radii, which at a saddle can be a mere contact. Energies count from the surface before the step, with any arriving gas far away. An imaginary wavenumber is from DFT's curvature along a direction that the optimiser's model gave, so its size is a lower limit. Stiff vibrations are the harmonic ones above 1300 cm⁻¹, of the atoms around the reacting bonds alone. Bader's charges are left out where their basins were doubtful, and on a slab with covalent bonds between like atoms, where their signs can mislead. Löwdin's are on another scale, and are too positive by the electrons that their orbitals miss, as their mean shows. Atoms' moments are Hirshfeld's. A slab's gap and edges are those of the whole thin slab at its k-points, surface states and underside included, so they aren't the material's own. Those points omit Γ, so they can overstate even the slab's gap, and serve only to compare states. The dipole is the whole cell's, and is positive where its positive end is on top.", "in_order": [{"state": "the surface before the step", "is": "a minimum", "energy_eV": 0.0, "lengths_Å": {"H147–Si8": 3.74, "Si145–H147": 1.48}, "stiff_vibrations_per_cm": [2201, 2229], "bonded_neighbours_Å": {"Si8": "Si7 2.33, Si20 2.37, Si24 2.38", "Si145": "H147 1.48, H146 1.48, Si12 2.32, Si11 2.32", "H147": "Si145 1.48"}, "loewdin_charges_e": {"Si8": -0.14, "Si145": 0.35, "H147": -0.03, "mean of all atoms": 0.04}, "gap_eV": {"r²SCAN+rVV10": 0.76, "HSE06-D3(BJ)": 1.15}, "band_edges_from_the_vacuum_eV": {"r²SCAN+rVV10": {"highest_filled": -5.27, "lowest_empty": -4.51}, "HSE06-D3(BJ)": {"highest_filled": -5.45, "lowest_empty": -4.3}}, "dipole_e_Å": -0.14}, {"state": "the path's start", "is": "a minimum", "energy_eV": 0.0, "lengths_Å": {"H147–Si8": 3.73, "Si145–H147": 1.48}}, {"state": "the saddle", "is": "a saddle", "energy_eV": 1.08, "lengths_Å": {"H147–Si8": 1.66, "Si145–H147": 2.05}, "angles_deg": {"Si145–H147–Si8": 134}, "imaginary_wavenumber_per_cm": 811, "stiff_vibrations_per_cm": [2117], "bonded_neighbours_Å": {"Si8": "H147 1.66, Si24 2.36, Si7 2.36, Si20 2.39", "Si145": "H146 1.50, Si12 2.30, Si11 2.34", "H147": "Si8 1.66"}, "loewdin_charges_e": {"Si8": 0.02, "Si145": 0.12, "H147": -0.01, "mean of all atoms": 0.04}, "gap_eV": {"r²SCAN+rVV10": 0.42, "HSE06-D3(BJ)": 0.73}, "dipole_e_Å": -0.22}, {"state": "the path's end", "is": "a minimum", "energy_eV": 0.09, "lengths_Å": {"H147–Si8": 1.49, "Si145–H147": 4.18}, "stiff_vibrations_per_cm": [2031, 2176], "bonded_neighbours_Å": {"Si8": "H147 1.49, Si24 2.34, Si20 2.34, Si7 2.38", "Si145": "H146 1.52, Si11 2.32, Si12 2.33", "H147": "Si8 1.49"}, "loewdin_charges_e": {"Si8": 0.18, "Si145": 0.05, "H147": -0.04, "mean of all atoms": 0.04}, "moments_muB": {"cell": 0.0, "Si7": -0.56, "Si145": 0.29, "Si12": 0.17, "Si11": 0.16}, "gap_eV": {"r²SCAN+rVV10": 0.63, "HSE06-D3(BJ)": 0.94}, "dipole_e_Å": -0.27}]}, "structures": {"about": "Positions in Å of the reacting groups and the atoms that hold them, with the vacuum along +z. The slab is periodic in its plane, so two bonded atoms may be printed a cell apart. The minima and saddles are r²SCAN+rVV10's.", "the path's start": "Si7 8.63 3.73 14.65; Si8 10.84 3.78 15.40; Si11 8.30 7.57 15.04; Si12 10.75 7.57 15.00; Si20 11.27 2.00 13.89; Si24 11.24 5.57 13.89; Si145 9.56 7.56 16.99; H146 9.53 8.79 17.81; H147 9.52 6.32 17.80", "the saddle": "Si7 8.42 3.73 14.60; Si8 10.68 3.91 15.25; Si11 8.31 7.44 15.17; Si12 10.76 7.57 15.04; Si20 11.34 2.00 13.96; Si24 11.25 5.67 13.79; Si145 9.71 6.75 16.91; H146 9.72 7.61 18.13; H147 10.43 4.85 16.60", "the path's end": "Si7 8.27 3.77 15.04; Si8 10.65 3.78 15.11; Si11 8.20 7.56 15.08; Si12 10.75 7.58 15.06; Si20 11.27 1.92 13.83; Si24 11.27 5.66 13.85; Si145 9.49 7.52 17.01; H146 9.49 9.03 17.21; H147 11.22 3.76 16.49"}, "notes_on_the_results": {"doubts": ["A lower electronic state turned up at the path's end, and was relaxed there. The path itself was followed in a higher one."]}, "run_times": ["relaxations with the learned potential PET-MAD and D3(BJ) (147 atoms): 46 s on 8 vCPUs (AMD EPYC).", "r²SCAN+rVV10 relaxation in our DFT code, with the learned potential PET-MAD choosing the steps, 8 runs (147 to 149 atoms): 65 to 431 s each on 16 vCPUs (AMD EPYC, Intel Xeon).", "r²SCAN+rVV10 single point in our DFT code, with a search for lower electronic states, 10 runs (147 atoms): 190 to 373 s each on 16 vCPUs (AMD EPYC, Intel Xeon).", "search for the step's paths with the learned potential PET-MAD and D3(BJ) (147 atoms): 1,012 s on 16 vCPUs (AMD EPYC).", "r²SCAN+rVV10 search for saddles and their ends in our DFT code, with the learned potential PET-MAD choosing the steps (147 atoms): 738 s on 16 vCPUs (Intel Xeon).", "rev-vdW-DF2 single point in our DFT code, with a search for lower electronic states (147 atoms): 96 s on 16 vCPUs (AMD EPYC).", "RPBE single point in our DFT code, with a search for lower electronic states (147 atoms): 79 s on 16 vCPUs (AMD EPYC).", "HSE06-D3(BJ) single point in our DFT code, with a search for lower electronic states (147 atoms): 18 s on one H200.", "rev-vdW-DF2 single points on 2 structures in our DFT code, with a search for lower electronic states (147 atoms): 292 s on 16 vCPUs (AMD EPYC).", "RPBE single points on 2 structures in our DFT code, with a search for lower electronic states (147 atoms): 234 s on 16 vCPUs (AMD EPYC).", "HSE06-D3(BJ) single points on 2 structures in our DFT code, with a search for lower electronic states (147 atoms): 38 s on one H200.", "r²SCAN+rVV10 force constants by finite differences in our DFT code, 3 runs (147 atoms): 721 to 2,819 s each on 16 vCPUs (AMD EPYC, Intel Xeon).", "search for the lowest product with the learned potential PET-MAD and D3(BJ) (147 atoms): 523 s on 16 vCPUs (AMD EPYC)."]}